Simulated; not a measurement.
{"formula": "Ca2PdPt4Sn3", "space_group": "P-4m2", "property": "Mössbauer parameters", "of": {"nucleus": "119Sn"}, "method": {"name": "r²SCAN", "program": "dft", "known_error": "In our tests its isomer shifts missed 27 measured ones by 0.12 mm/s on average, and its splittings were typically a quarter off, and too large for tin(II)."}, "notes": ["The parameters are for atoms at rest. Velocities are for the γ ray of 23.87 keV. The splitting has the sign of eQVzz, for the excited level's tabulated quadrupole moment Q of −132 mb (Stone, IAEA, INDC(NDS)-0833, 2021). A site's number counts its element's sites in the structure's order.", "The isomer shift is against CaSnO₃ or SnO₂, from the density at the nucleus by a straight line that is fitted to the measured shifts of 27 sites. How well it ranks similar crystals hasn't been tested.", "Spin–orbit coupling is left out, which can move the gradients at and beside Pt and Sn. In our tests it moved some heavy elements' by next to nothing, and Bi's in Bi₂Se₃ by over half."], "values": {"sites": {"Sn1": {"isomer_shift_mm_per_s": 1.74, "quadrupole_splitting_mm_per_s": 0.55, "Vzz_1e21_V_per_m2": -6.63, "asymmetry": 0, "Vzz_axis": "along c"}, "Sn2": {"isomer_shift_mm_per_s": 1.64, "quadrupole_splitting_mm_per_s": 1.19, "Vzz_1e21_V_per_m2": -14.3, "asymmetry": 0.05, "Vzz_axis": "along c (towards a neighbouring Pt)"}}, "mean_isomer_shift_mm_per_s": 1.67}, "structure": {"cell": {"a": 4.114, "c": 12.309}, "sites": [["Ca", "2g", 0, 0.5, 0.2241], ["Pd", "1a", 0, 0, 0], ["Pt", "1c", 0.5, 0.5, 0.5], ["Pt", "1d", 0, 0, 0.5], ["Pt", "2g", 0, 0.5, 0.8478], ["Sn", "1b", 0.5, 0.5, 0], ["Sn", "2g", 0, 0.5, 0.6378]], "relaxed_in": "r²SCAN", "starting_structure": "a calculated one from the Alexandria database"}, "ground_state": {"method": "r²SCAN", "program": "dft", "energy_above_hull_meV_per_atom": 74, "magnetic_order": "none"}, "notes_on_the_results": {"notes": ["By Löwdin's projections, Sn1's valence shell holds 1.45 s and 2.78 p electrons, of which the p orbital along the axis of Vzz holds 1.00 electrons, and the two across it 0.89 each on average; Sn2's valence shell holds 1.44 s and 2.88 p electrons, of which the p orbital along the axis of Vzz holds 1.02 electrons, and the two across it 0.93 each on average. These counts move charge from anions to cations, so they compare only between sites with like neighbours, and to about 0.03 electron. In our tests an imbalance of under 0.2 electron followed the gradient poorly. In a few test crystals an s electron was worth about +3.6 mm/s of shift, and a p electron −0.4."]}, "run_times": {"this_property": ["r²SCAN single point with electric field gradients, 2 runs (10 atoms): 20 s (968 k-points) and 34 s (1,960 k-points) on 16 vCPUs (AMD EPYC).", "r²SCAN single point (10 atoms, 432 k-points): 45 s on 4 vCPUs (AMD EPYC).", "Together these used 17 vCPU-minutes."]}}